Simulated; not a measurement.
{"formula": "Na2FeNiAs2", "space_group": "P-4m2", "property": "band gap", "method": {"name": "HSE06, without phonons or spin–orbit coupling", "program": "dft", "known_error": "In our tests on 44 magnetic insulators of 3d metals, HSE06 missed the measured gap, mostly an edge of absorption, by 0.7 eV on average, and was usually too wide."}, "notes": ["Whether the gap is direct is judged in the zone of the magnetic cell, which is twice as large as the crystal's primitive cell and folds its bands.", "HSE06 can open a false gap in a magnetic chalcogenide, pnictide or intermetallic compound of V, Cr, Fe, Co or Ni that is really a metal, or make a real gap far too wide: in one of our tests three times the measured one.", "The remaining notes are on the crystal's structure and ground state.", "r²SCAN can give a metal moments that are too large, or that the real one lacks, and can choose the wrong order."], "caution": "Some of these results are doubtful; see the notes after them.", "structure": {"cell": {"a": 4.006, "c": 6.78}, "sites": [["Na", "2g", 0, 0.5, 0.347], ["Fe", "1a", 0, 0, 0], ["Ni", "1b", 0.5, 0.5, 0], ["As", "2g", 0, 0.5, 0.8046]], "relaxed_in": "r²SCAN", "starting_structure": "a calculated one from the Open Quantum Materials Database"}, "values": {"band_gap_eV": 0.06, "gap_type": "indirect", "least_direct_gap_eV": 0.46}, "ground_state": {"method": "r²SCAN", "program": "dft", "energy_above_hull_meV_per_atom": 0, "band_gap_eV": 0.0, "magnetic_order": "antiferromagnetic"}, "notes_on_the_results": {"notes": ["The moments change markedly in HSE06: one on Ni is 0.84 μB, against 0.00 μB in r²SCAN."]}, "run_times": {"this_property": ["HSE06 single point with band energies, 2 runs (12 atoms, 75 k-points, spin-polarised): 71 s (bands at 8 k-points) and 2.7 min (bands at 4 k-points) on 16 vCPUs.", "HSE06 single point (12 atoms, 75 k-points, spin-polarised): 54 s on 16 vCPUs (AMD EPYC).", "Together these used 77 vCPU-minutes."]}}